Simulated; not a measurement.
{"formula": "RhCu2Zn5", "space_group": "I4/mmm", "property": "optical response and colour of a metal", "method": {"name": "r²SCAN", "program": "dft", "known_error": "In our tests on 21 metals, its reflectance near 633 nm missed the measured one by 4 percentage points in the median, but by 19 to 28 in copper, TiN and AuAl₂, and in an earlier test by 38 in VN."}, "notes": ["The spectrum is that of independent particles, without local fields or spin–orbit coupling. The free electrons' damping isn't calculated, but taken as 0.1 eV. The transitions between bands are smeared by 0.1 eV, and their lifetimes, which would smooth peaks and dips, are left out.", "A reflectance is a flat surface's at normal incidence, and the colour is that of its mirror reflection in daylight. They and ε are means over polarisations. The film is free-standing and has that mean ε, and the sunlight is AM1.5G. The sphere is far smaller than the wavelength, and a value for a range is a mean over photon energy.", "r²SCAN puts the filled d bands of Cu too high, so any transitions from them begin too low, in a true metal by some tenths of an eV.", "The lowest plasmon is taken as the first energy at which ε₁ rises through zero with an ε₂ under 2, or under 5 if that zero is sharp. The strongest peak of energy loss can lie far higher. Over 8 eV ε₁ often grazes zero, so the plasmon can be many eV wide, and another zero could have counted. Its energy hasn't been tested against measurement."], "values": {"unscreened_plasma_energy_of_free_electrons_eV": 6.51, "least_unscreened_plasma_energy_over_polarisations_eV": 5.06, "polarisation_of_plasmon_and_onset": "across c", "lowest_plasmon_eV": 13.84, "interband_onset_eV": null, "reflectance_percent": {"450 nm": 48, "550 nm": 54, "633 nm": 74, "650 nm": 74}, "permittivity_at_633_nm": {"ε1": -13, "ε2": 12}, "interband_ε2": {"0.5 eV": 58, "0.75 eV": 56, "1 eV": 32, "1.25 eV": 22, "1.5 eV": 20, "2 eV": 10, "3 eV": 12, "5 eV": 8.2}, "plasmonic_quality_−ε1/ε2_at_633_nm": 1.1, "colour_CIELAB": {"L*": 80, "a*": 13, "b*": 10, "C*": 16}, "sunlight_absorbed_by_an_opaque_piece_percent": 30, "daylight_through_a_10_nm_film_percent": 38, "width_of_hyperbolic_range_eV": 0.0, "absorption_of_a_small_sphere_in_water_um2_per_um3": {"400 to 700 nm": 21, "700 to 1350 nm": 3.3}, "mean_interband_ε2_from_800_to_2500_nm": 36}, "structure": {"cell": {"a": 3.793, "c": 14.391}, "sites": [["Rh", "2a", 0, 0, 0], ["Cu", "4e", 0, 0, 0.2467], ["Zn", "2b", 0, 0, 0.5], ["Zn", "8g", 0, 0.5, 0.13]], "relaxed_in": "r²SCAN", "starting_structure": "a calculated one from the Alexandria database"}, "ground_state": {"method": "r²SCAN", "program": "dft", "energy_above_hull_meV_per_atom": 9, "magnetic_order": "none"}, "notes_on_the_results": {"notes": ["The free electrons' plasma energy is 6.51 eV (7.1 across c and 5.1 along c). The plasmon is given for light polarised across c, where the crystal conducts best. That polarisation's ε₁ first rises through zero at 2.73 eV, but with an ε₂ of 10 that is too damped to count as a plasmon. The lowest zero that is sharp, or has little loss, is the plasmon at 13.84 eV.", "Up to 8 eV, the mean ε₂ of the transitions between bands has a local peak of 12 at 2.8 eV. For light polarised across c, the ε₂ of the transitions between bands is already over 1 at 0.3 eV, the lowest energy that is looked at, so no onset is given. A clear window, in which it stays under 1 just above the plasmon, is looked for only where the plasmon lies under 5 eV.", "At 633 nm, depending on the polarisation, it reflects 75% across c and 72% along c, a contrast of 3 points.", "Between 0.5 and 5 eV, a small sphere of it in water absorbs with its most prominent peak at 2.27 eV, where its cross-section for each volume is 31 μm² per μm³ and ε is −3.6 + 6.5i for the polarisation that absorbs most. By 5 eV that cross-section has risen further, to 65. The sphere's plasmon needs ε₁ near −3.5 and a small ε₂.", "From 2.74 eV to 3.10 eV, ε₁ is negative for one polarisation and positive for another. But to count as hyperbolic it has to be larger in size than ε₂ in both, and no such range is 0.05 eV wide. Within that stretch it comes nearest at 2.88 eV, where ε is 0.36 + 11i across c and −5.9 + 15i along c."]}, "run_times": {"this_property": ["r²SCAN single point with independent-particle optics (8 atoms, 576 k-points, 99 bands, k·p interpolation between the k-points): 73 s on 4 vCPUs (AMD EPYC)."]}}